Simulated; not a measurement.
{"formula": "AuIrS2", "space_group": "R-3m", "property": "spin–orbit splittings at the band edges", "method": {"name": "r²SCAN with spin–orbit coupling", "program": "dft", "known_error": "In our tests on 11 semiconductors with no atom heavier than tellurium, r²SCAN's split-off energies were typically 5% under the measured ones (in Carrier and Wei, arXiv:cond-mat/0403409), while its gaps are usually too narrow, and its spin splittings have had only one test against measurement (Sakano et al., arXiv:1205.3005)."}, "notes": ["The bands, and so the gap, were made self-consistent with spin–orbit coupling, with no atom moved.", "The crystal has an inversion, which with time reversal keeps every level twofold, so no band's spins are split.", "Coordinates of k are in the reciprocal axes of the conventional cell.", "The remaining notes are on the crystal's structure and ground state.", "The gap in r²SCAN is typically 20 to 30% too narrow, by our tests."], "structure": {"cell": {"a": 3.581, "c": 20.761}, "sites": [["Au", "3a", 0, 0, 0], ["Ir", "3b", 0, 0, 0.5], ["S", "6c", 0, 0, 0.1109]], "relaxed_in": "r²SCAN", "starting_structure": "a guess, made by putting other elements into a known structure and scaling its cell"}, "values": {"r²SCAN_gap_without_the_coupling_eV": 1.3, "r²SCAN_gap_with_the_coupling_eV": 1.31, "valence_top_at": "near k = (0, 0.17, 1.33)", "conduction_bottom_at": "near k = (0, 0.32, 0.84)", "valence_spin_splitting_meV": 0, "valence_spin_splitting_coefficient_α_eV_Å": 0, "conduction_spin_splitting_meV": 0, "conduction_spin_splitting_coefficient_α_eV_Å": 0}, "ground_state": {"method": "r²SCAN", "program": "dft", "energy_above_hull_meV_per_atom": 0, "magnetic_order": "none"}, "notes_on_the_results": {"notes": ["Without the coupling, neither edge is a threefold level that lies clear of the other bands, so no split-off energy is given.", "The remaining notes are on the crystal's structure and ground state.", "The crystal's relaxation began in space group P2_1/m with 8 atoms in the primitive cell, and ended within 0.03 Å of the higher symmetry of space group R-3m."]}, "run_times": {"this_property": ["r²SCAN+SOC single point with band energies (4 atoms, 196 k-points, with a search for the band edges over many further k-points): 9 s on 16 vCPUs (AMD EPYC)."]}}